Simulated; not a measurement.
{"formula": "La3Pd4Zn4", "space_group": "Immm", "property": "surface energy and work function", "of": {"face": "(0 0 1)", "terminations": ["La, with 2 Zn at 0.61 Å beneath it as cut", "LaPd2, with La at 1.88 Å beneath it as cut"]}, "method": {"name": "r²SCAN on a slab", "program": "dft", "known_error": "In our r²SCAN tests, work functions were 0.2 eV too low on average and up to 0.7 (37 faces of 16 crystals), and five elements' mean surface energies within 21% of measurement; compounds' are untested."}, "notes": ["The surface stress is rough: in our test on one face of a metal, it went from 0.8 to 1.9 N/m with the mesh and the thickness.", "The cut breaks 16.0 La–Pd (3.12 to 3.18 Å), 12.8 La–Zn (3.55 Å), 6.4 Pd–Zn (2.63 Å) and 3.2 La–La (3.76 Å) bonds per nm², for the two new faces together.", "The slab's two sides differ, so its energy and stress are their means, and any pair of numbers is in the order of the terminations.", "The slab is bare and stoichiometric. A learned potential (PET-OMat) chose its cut and starting positions, from which r²SCAN relaxed it, with its middle held. A reconstruction may have been missed, and no other thickness was tried."], "structure": {"cell": {"a": 4.198, "b": 7.426, "c": 14.443}, "sites": [["La", "2a", 0, 0, 0], ["La", "4j", 0.5, 0, 0.3697], ["Pd", "4h", 0, 0.1981, 0.5], ["Pd", "4i", 0, 0, 0.2162], ["Zn", "8l", 0, 0.3103, 0.3272]], "relaxed_in": "r²SCAN", "starting_structure": "a calculated one from the Materials Project", "slab": {"atoms": 22, "thickness_A": 14.4, "surface_cell": {"a": 4.2, "b": 7.43, "gamma": 90.0}}}, "values": {"mean_surface_energy_J_per_m2": 1.08, "work_function_eV": [2.76, 3.45], "mean_tensile_surface_stress_averaged_over_directions_N_per_m": 0.7, "outer_atoms_move_out_from_slab_middle_A": [{"La": -0.03}, {"La": -0.32, "Pd": -0.16}]}, "ground_state": {"method": "r²SCAN", "program": "dft", "energy_above_hull_meV_per_atom": 0, "magnetic_order": "none"}, "notes_on_the_results": {"notes": ["Another cut of this face gives 1.08 J/m²."]}, "run_times": {"this_property": ["The learned potential PET-OMat, first guess at the structure, which DFT may not use (11 atoms): 7 s on 4 vCPUs (AMD EPYC).", "The learned potential PET-OMat, screening and relaxations of candidate slabs, 4 runs (at most 112 atoms): from 29 s (1 face) to 5.0 min (13 faces) on 16 vCPUs, summing to 7.2 min.", "r²SCAN relaxation in a fixed cell, 4 runs (cell with vacuum): from 17 s (22 atoms, 45 k-points, 5 steps) to 70 s (55 atoms, 15 k-points, 6 steps) on 16 vCPUs (AMD EPYC), summing to 2.8 min.", "r²SCAN single point, 7 runs: from 31 s (22 atoms, 104 k-points, cell with vacuum) to 81 s (11 atoms, 992 k-points) on 16 vCPUs (AMD EPYC), summing to 6.4 min.", "Together these used 4.4 vCPU-hours.", "These runs were for 4 cuts of its faces together."]}}